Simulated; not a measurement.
{"formula": "Te2O5", "space_group": "P2_1", "property": "point defect", "of": {"defect": "O vacancy", "site": ["O", "2a", 0.1676, 0.5798, 0.7932]}, "method": {"name": "DD-RSH-CAM supercell at one k-point, with the atoms held where r²SCAN left them after a search in PBEsol, and corrected for its size", "program": "VASP 6.6.1, with our DFT code for the band gap and the permittivities, and pydefect 0.10.1 for the correction", "known_error": "Seven anion vacancies' levels were 0.2 eV from measured ones on average."}, "notes": ["In our tests on nine oxides of Zn, Cd or main-group metals, DD-RSH-CAM's gap was always wider than the measured one, by 0.7 eV on average. So this gap may be too wide, and levels may lie nearer one edge or both than is given.", "The remaining notes are on the crystal's structure and ground state.", "The gap in r²SCAN is typically 20 to 30% too narrow, by our tests."], "caution": "Some of these results are doubtful; see the notes after them.", "values": {"host_band_gap_eV": 4.28, "stable_charges": [2, 0, -1, -2], "further_charges_may_be_stable": true, "transition_levels": [{"charges": "+2/0", "above_valence_band_eV": 1.98, "below_conduction_band_eV": 2.3}, {"charges": "0/-1", "above_valence_band_eV": 2.88, "below_conduction_band_eV": 1.39}, {"charges": "-1/-2", "above_valence_band_eV": 3.97, "below_conduction_band_eV": 0.3}]}, "structure": {"cell": {"a": 5.411, "b": 4.73, "c": 8.029, "beta": 103.83}, "sites": [["Te", "2a", 0.1378, 0, 0.3785], ["Te", "2a", 0.2562, 0.3866, 0.0106], ["O", "2a", 0.0336, 0.6477, 0.0966], ["O", "2a", 0.1223, 0.3467, 0.4885], ["O", "2a", 0.1676, 0.5798, 0.7932], ["O", "2a", 0.333, 0.2078, 0.2238], ["O", "2a", 0.4692, 0.1464, 0.9085]], "relaxed_in": "r²SCAN", "starting_structure": "a measured one from the Crystallography Open Database"}, "ground_state": {"method": "r²SCAN", "program": "our DFT code", "energy_above_hull_meV_per_atom": 0, "magnetic_order": "none"}, "notes_on_the_results": {"notes": ["Charges from +2 to −2 were calculated, in a supercell of 56 atoms whose images lie 9.5 Å apart. There, at one mean-value k-point, away from Γ, VASP relaxed 17 defect structures with PBEsol, and then, with r²SCAN, the best at each charge that the defect held. A relaxation stops, often at its first step in the second functional, once it is predicted to gain under 4 meV more in the first or 8 meV in the second, and that gain is counted. One that runs out of steps may have up to 50 meV left. The size correction (after Kumagai and Oba) uses a static permittivity of 8.6 to 18.9 by axis. Of three sites it is on the one that is lowest at a charge of 0, by 0.42 and 0.62 eV in PBEsol. Its other charges were started only there, and on another site its levels may differ. Of the five sites that O has, only three were calculated.", "VASP then ran DD-RSH-CAM on five of the defect's structures and on the perfect cell, with the atoms held. Those are the states that were stable in r²SCAN or might become so, and the hybrid hasn't tested any other charge. The valence-band top is the perfect cell's highest level, moved by r²SCAN's step from its k-point to the true top, and the gap of 4.3 eV is DD-RSH-CAM's by our DFT code. These values leave out spin–orbit coupling, which hardly changes the ground state's gap. DD-RSH-CAM's share of exact exchange falls from 100% at short range to 23% at long range, which is the inverse of the crystal's electronic permittivity, and is half way between at 0.4 Å.", "As the Fermi level rises through the gap, the defect's charge seems to go from +2 to 0, then −1, then −2. (+2/0) lies 1.98 eV above the valence-band top and 2.30 eV below the conduction-band bottom. It takes more than one electron at once (negative U), and there the charge +1 lies 0.25 eV higher. (0/−1) lies 2.88 eV above the valence-band top and 1.39 eV below the conduction-band bottom. (−1/−2) lies 3.97 eV above the valence-band top and 0.30 eV below the conduction-band bottom.", "Counting from the valence-band top, the study from r²SCAN's energies, in HSE06's gap of 3.2 eV, has (+2/0) at 1.32 eV; (0/−1) at 2.41 eV; (−1/−2) at 3.15 eV. That puts (+2/0) 1.84 eV, (0/−1) 0.75 eV and (−1/−2) 0.02 eV below HSE06's conduction-band bottom.", "At a charge of 0, its 2 nearest Te (at first 1.92 Å away) move about 0.1 Å inwards. At a charge of −1, with one unpaired electron and 59% of the atoms' spin on one Te, its 2 nearest Te (at first 1.92 Å away) move about 0.05 Å inwards. At a charge of −2, its 2 nearest Te (at first 1.92 Å away) move about 0.1 Å inwards. At a charge of +2, its 2 nearest Te (at first 1.92 Å away) move by 0.3 to 0.7 Å outwards.", "At a charge of −2, DD-RSH-CAM leaves a force of 1.3 eV/Å, net of any in the perfect cell, on an atom, so that state might gain up to some tenths of an eV by relaxing.", "The study in r²SCAN has these doubts, which the hybrid hasn't tested. A separate search, for the crystal's doping limits or its neutral vacancies, which our DFT code relaxed from a learned potential's guesses, found this defect lower, with a formation energy at the valence-band top of −1.98 eV at a charge of +2, 0.47 eV at 0, 6.56 eV at −2 and 12.24 eV at −4, though perhaps on another site. So a stable charge or a level may be missing or wrong here."]}, "run_times": {"this_property": ["Our DFT code, r²SCAN DFPT permittivity and Born charges with their ground state (14 atoms, 80 k-points, 80-point k-mesh for the density and further k-points of its own for the field's response): 22 s on 16 vCPUs (Intel Xeon).", "Our DFT code, RPA@r²SCAN dielectric matrix at one q-point with its ground state (14 atoms, 4 k-points, 832 empty bands, 150 eV screening cutoff): 43 s on 16 vCPUs (Intel Xeon).", "Our DFT code, DD-RSH-CAM single point (14 atoms, 48 k-points): 55 s on 16 vCPUs (AMD EPYC).", "Our DFT code, DD-RSH-CAM's screened stand-in single point with band energies (14 atoms, 48 k-points, bands at 2 k-points): 85 s on 16 vCPUs (AMD EPYC).", "Our DFT code, r²SCAN single point (14 atoms, 48 k-points): 6 s on 4 vCPUs (AMD EPYC).", "Our DFT code, HSE06 single point with band energies (14 atoms, 48 k-points, bands at 2 k-points): 53 s on 16 vCPUs (AMD EPYC).", "Our DFT code, r²SCAN single point with band energies (14 atoms, 90 k-points, bands at 4 k-points): 9 s on 4 vCPUs (AMD EPYC).", "Our DFT code, r²SCAN DFPT Γ-point phonons, permittivity and Born charges with their ground state (14 atoms, 80 k-points, 80-point k-mesh for the density and further k-points of its own for the field's response): 26 s on 16 vCPUs (AMD EPYC).", "pydefect, finite-size charge corrections, 20 runs: 2 s each on 4 vCPUs (AMD EPYC), summing to 40 s.", "Its runs, timed or not, include those on the perfect crystal, and the semilocal search for the defect's structures."]}}